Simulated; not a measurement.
{"formula": "MgGa6Al2", "space_group": "C2/c", "property": "band gap", "method": {"name": "HSE06, without phonons or spin–orbit coupling", "program": "dft", "known_error": "In our tests HSE06 closed several narrow gaps, of up to 0.3 eV, and an optical one of 0.75 eV. A zero can also be false where the real crystal has a lower symmetry."}, "structure": {"cell": {"a": 11.17, "b": 11.769, "c": 5.562, "beta": 116.19}, "sites": [["Mg", "4e", 0, 0.1497, 0.25], ["Ga", "8f", 0.0166, 0.3826, 0.5314], ["Ga", "8f", 0.1234, 0.0997, 0.8623], ["Ga", "8f", 0.2586, 0.2304, 0.2683], ["Al", "8f", 0.2071, 0.4485, 0.359]], "relaxed_in": "r²SCAN", "starting_structure": "a calculated one from the Alexandria database"}, "values": {"band_gap_eV": 0.0}, "ground_state": {"method": "r²SCAN", "program": "dft", "energy_above_hull_meV_per_atom": 90, "band_gap_eV": 0.0, "magnetic_order": "none"}, "run_times": {"this_property": ["HSE06 single point with band energies (18 atoms, 45 k-points, bands at 12 k-points): 1.9 min on 16 vCPUs (Intel Xeon)."]}}